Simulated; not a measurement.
{"formula": "Sr2MgPtO6", "space_group": "Fm-3m", "property": "electric field gradients and quadrupole couplings", "method": {"name": "r²SCAN", "program": "dft", "known_error": "In our tests on 74 crystals, none a known magnet or with a U, 83 quadrupole couplings lay typically 10% from the measured ones, but small ones can be far off, and in four salts with nearly degenerate d orbitals Fe's Mössbauer splittings were mostly 1.6 to 3 times too large."}, "notes": ["The gradients are for atoms at rest. Vzz is the tensor's principal value of largest size. A coupling is the size of eQVzz/h, for the isotope's tabulated quadrupole moment Q (Stone, IAEA, INDC(NDS)-0833, 2021).", "Spin–orbit coupling is left out, which can move the gradients at and beside Pt. In our tests it moved some heavy elements' by next to nothing, and Bi's in Bi₂Se₃ by over half.", "The gradients are those of the magnetic state, whose order, uneven filling of the orbitals or slight distortion can give a site a gradient or an asymmetry that the structure's symmetry forbids. Where it makes a site's atoms differ, the largest is given. An NQR line leaves out the hyperfine field of that order, which would split it.", "The remaining notes are on the crystal's structure and ground state.", "Without a U, r²SCAN can turn an insulating oxide or halide with moments into a metal.", "The magnetic orders were compared without spin–orbit coupling, which is strong on Pt, and can change which is lowest.", "r²SCAN can give a metal moments that are too large, or that the real one lacks, and can choose the wrong order."], "caution": "Some of these results are doubtful; see the notes after them.", "structure": {"cell": {"a": 7.891}, "sites": [["Sr", "8c", 0.25, 0.25, 0.25], ["Mg", "4a", 0, 0, 0], ["Pt", "4b", 0.5, 0.5, 0.5], ["O", "24e", 0.255, 0, 0]], "relaxed_in": "r²SCAN", "starting_structure": "a calculated one from the Open Quantum Materials Database"}, "values": {"sites": {"Sr": {"Vzz_1e21_V_per_m2": 0.05, "asymmetry": 0.0, "isotope": "87Sr", "quadrupole_coupling_size_MHz": 0.366, "highest_NQR_line_MHz": 0.061}, "Mg": {"Vzz_1e21_V_per_m2": -0.02}, "Pt": {"Vzz_1e21_V_per_m2": null}, "O": {"Vzz_1e21_V_per_m2": 9.87, "asymmetry": 0.01, "Vzz_axis": "along ⟨100⟩ (along its bonds to Mg and Pt)", "isotope": "17O", "quadrupole_coupling_size_MHz": 6.11, "highest_NQR_line_MHz": 1.83}}}, "ground_state": {"method": "r²SCAN", "program": "dft", "energy_above_hull_meV_per_atom": 1, "magnetic_order": "antiferromagnetic"}, "notes_on_the_results": {"notes": ["In 10²¹ V/m², Vzz comes out as +0.11 (asymmetry 0.00) at Pt. That isn't given as a value, since it's what is left of large parts that cancel, on which our codes have disagreed.", "Among the atoms of O, Vzz lies along 3 different directions.", "By Löwdin's projections, O's p orbital along the axis of Vzz holds 1.53 electrons, and the two across it 1.73 each on average. These counts move charge from anions to cations, so they compare only between sites with like neighbours, and to about 0.03 electron. In our tests such counts followed large changes of a gradient, but not always those of about 10%.", "At Sr and Mg, a coarser mesh of k-points may change the gradient by up to a quarter, or by 0.04 × 10²¹ V/m² where it is small.", "At Mg the asymmetry comes out as 0.00, and 25Mg's coupling and highest NQR line as 0.103 and 0.031 MHz. Only Vzz is given as a value, and it shows only that the gradient is near zero, since in a metal so small a one may be mostly the k-mesh's noise.", "The remaining notes are on the crystal's structure and ground state.", "Spin–orbit coupling takes the ground state's density of states at the Fermi level from 0.32 to 0.41 per eV per atom.", "By the formula's charges, its Pt has four 5d electrons, and in an octahedron spin–orbit coupling usually leaves such an ion with no moment (J = 0). So the real crystal may well have no moments on Pt, and no order of them. In our tests K₂OsBr₆ and Ba₂YIrO₆ kept their moments even with the coupling, though both are really non-magnetic (Warzanowski et al., doi:10.1103/PhysRevB.108.125120, 2023; and Hammerath et al., arXiv:1707.06027, 2017).", "Spin–orbit coupling takes the ground state's largest spin moment from 0.49 to 0.33 μB."]}, "run_times": {"this_property": ["r²SCAN single point with electric field gradients, 2 runs (20 atoms, spin-polarised): 28 s (392 k-points) and 50 s (864 k-points) on 16 vCPUs (AMD EPYC).", "r²SCAN single point (20 atoms, 512 k-points, spin-polarised): 42 s on 16 vCPUs (AMD EPYC).", "Together these used 32 vCPU-minutes."]}}